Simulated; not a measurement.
{"formula": "Mg2HgCdSe4", "space_group": "I-42m", "property": "point defect", "of": {"defect": "Cr on Mg's site"}, "method": {"name": "HSE06 supercell at one k-point, with the atoms held where r²SCAN+rVV10 left them after a search in PBEsol, and corrected for its size", "program": "VASP 6.6.1, with our DFT code for the band gap and the permittivities, and pydefect 0.10.1 for the correction", "known_error": "Twelve levels of V to Ni in five semiconductors, none an oxide or halide, lay 0.2 eV too near the valence band on average and up to 0.75."}, "notes": ["Charges from +4 to −2 were calculated, in a supercell of 48 atoms whose images lie 11.3 Å apart. There, at one mean-value k-point, away from Γ, VASP relaxed 39 defect structures with PBEsol, and then, with r²SCAN+rVV10, the best at each charge that the defect held. A relaxation stops, often at its first step in the second functional, once it is predicted to gain under 4 meV more in the first or 8 meV in the second, and that gain is counted. One that runs out of steps may have up to 50 meV left. The size correction (after Kumagai and Oba) uses a static permittivity of 9.5 to 10.3 by axis.", "Only the nearest neighbours are listed, so longer bonds may be left out.", "The remaining notes are on the crystal's structure and ground state.", "The gap in r²SCAN+rVV10 is typically 20 to 30% too narrow, by our tests.", "With spin–orbit coupling a gap in r²SCAN+rVV10 is usually too narrow, so it needn't be nearer the real one than the gap without."], "caution": "Some of these results are doubtful; see the notes after them.", "structure": {"cell": {"a": 6.047, "c": 11.946}, "sites": [["Mg", "4d", 0, 0.5, 0.25], ["Hg", "2a", 0, 0, 0], ["Cd", "2b", 0, 0, 0.5], ["Se", "8i", 0.2481, 0.2481, 0.3686]], "relaxed_in": "r²SCAN+rVV10", "starting_structure": "a calculated one from the Alexandria database"}, "values": {"host_band_gap_eV": 1.98, "stable_charges": [1, 0], "transition_levels": [{"charges": "+1/0", "above_valence_band_eV": 0.66, "below_conduction_band_eV": 1.32}]}, "ground_state": {"method": "r²SCAN+rVV10", "program": "our DFT code", "energy_above_hull_meV_per_atom": 26, "magnetic_order": "none"}, "notes_on_the_results": {"notes": ["VASP then ran HSE06 on six of the defect's structures and on the perfect cell, with the atoms held. Those are the states that were stable in r²SCAN or might become so, with any other spin that lay lowest in PBEsol but that neither of the two could hold, and the hybrid hasn't tested any other charge. The valence-band top is the perfect cell's highest level, moved by r²SCAN's step from its k-point to the true top, and the gap of 2.0 eV is HSE06's by our DFT code. These values leave out spin–orbit coupling, which narrows the ground state's gap by 0.11 eV.", "As the Fermi level rises through the gap, the defect's charge goes from +1 to 0. (+1/0) lies 0.66 eV above the valence-band top and 1.32 eV below the conduction-band bottom. No negative state was found to be stable in the gap (though the crossing (0/−1) lies only 0.43 eV inside the conduction band).", "Counting from the valence-band top, the study from r²SCAN+rVV10's energies, in the same gap, has (+2/+1) at 0.29 eV; (+1/0) at 0.98 eV.", "At a charge of +1, with three unpaired electrons and 90% of the atoms' spin on one Cr, it has 4 Se at 2.45 Å, where Mg had 4 Se at 2.56 Å. At a charge of 0, with four unpaired electrons and 96% of the atoms' spin on one Cr, it has 4 Se at 2.52 Å, where Mg had 4 Se at 2.56 Å.", "In HSE06 some of the charge is in a band at a charge of +4 and −2, so those are left out.", "At a charge of +2 at least one starting structure didn't settle, or rearranged the whole cell, and is left out. Where Cr has a partly filled d or f shell, its levels are less sure, since its structures and spins come from semilocal functionals, and a hybrid too can misplace such a shell."]}, "run_times": {"this_property": ["Our DFT code, r²SCAN single point, 2 runs (8 atoms): 9 s (75 k-points) and 14 s (200 k-points) on 4 vCPUs (AMD EPYC).", "Our DFT code, r²SCAN single point with band energies, 2 runs (8 atoms, 75 k-points): 8 s (bands at 3 k-points) and 26 s (bands at 49 k-points) on 4 vCPUs (AMD EPYC).", "Our DFT code, HSE06 single point with band energies (8 atoms, 75 k-points, bands at 1 k-point): 48 s on 16 vCPUs (AMD EPYC).", "Our DFT code, r²SCAN single point with band energies (8 atoms, 5×5×5 k-mesh, bands at 4 k-points): 7 s on 4 vCPUs (Intel Xeon 6975P-C).", "Our DFT code, r²SCAN DFPT Γ-point phonons, permittivity and Born charges with their ground state (8 atoms, 75 k-points, 7×7×7 k-mesh for the density and further k-points of its own for the field's response): 2.9 min on 4 vCPUs (Intel Xeon Platinum 8488C).", "pydefect, finite-size charge corrections, 45 runs: 1 to 4 s each on 4 vCPUs, summing to 1.9 min.", "Its runs, timed or not, include those on the perfect crystal, and the semilocal search for the defect's structures."]}}